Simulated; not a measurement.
{"formula": "Ba3SrTa2O9", "space_group": "P-3m1", "property": "surface energy and band edges", "of": {"face": "(0 1 -1 1)", "termination": "half a plane of BaO, with Ba at 0.10 Å beneath it as cut"}, "method": {"name": "r²SCAN on a slab, with HSE06 for the band edges that are marked so", "program": "dft", "known_error": "In our tests on ten faces, ionisation energies were on average 0.4 eV off in HSE06 and 0.8 in r²SCAN, and up to 1.1 and 1.7 too low (MgO), and seven faces' affinities 0.3 and 0.4 eV off on average, and up to 0.9 and 1.2; the surface energy is untested."}, "notes": ["The cut leaves half of one plane on each side, and a face that ends in a whole plane can have very different values.", "The cut breaks 29.3 Ba–O (2.92 to 3.35 Å), 3.7 Sr–O (2.38 Å) and 1.8 Ta–O (2.13 Å) bonds per nm², for the two new faces together.", "The slab is bare and stoichiometric. A learned potential (PET-OMat) chose its cut and starting positions, from which r²SCAN relaxed it, with its middle held. A reconstruction may have been missed.", "The remaining notes are on the crystal's structure and ground state.", "In a wide-gap oxide of Ti, V, Nb, Ta, Mo or W, the gap in r²SCAN is typically 0 to 15% below the measured edge of absorption, by our tests.", "With spin–orbit coupling a gap in r²SCAN is usually too narrow, so it needn't be nearer the real one than the gap without."], "caution": "Some of these results are doubtful; see the notes after them.", "values": {"surface_energy_J_per_m2": 0.89, "ionisation_energy_eV": 3.93, "electron_affinity_eV": -0.06, "ionisation_energy_hse06_eV": 4.6, "electron_affinity_hse06_eV": -0.37, "tensile_surface_stress_averaged_over_directions_N_per_m": 0.4, "outer_atoms_move_out_from_slab_middle_A": {"O": -0.2, "Ba": -0.29}}, "structure": {"cell": {"a": 5.962, "c": 7.571}, "sites": [["Ba", "1a", 0, 0, 0], ["Ba", "2d", "1/3", "2/3", 0.3108], ["Sr", "1b", 0, 0, 0.5], ["Ta", "2d", "1/3", "2/3", 0.8354], ["O", "3e", 0.5, 0, 0], ["O", "6i", 0.1781, 0.8219, 0.7001]], "relaxed_in": "r²SCAN", "starting_structure": "a calculated one from the Materials Project", "slab": {"atoms": 150, "thickness_A": 21.3, "surface_cell": {"a": 5.96, "b": 18.33, "gamma": 90.0}}}, "ground_state": {"method": "r²SCAN", "program": "dft", "energy_above_hull_meV_per_atom": 0, "magnetic_order": "none"}, "notes_on_the_results": {"notes": ["Relaxed in a learned potential, the crystal itself gains a little by distorting, which may have lowered this surface energy by up to 0.04 J/m².", "The slab's lowest empty level lies 0.6 eV below the crystal's conduction band. It isn't counted as a state of the face, since it is bound by under 0.7 eV, if at all, and so probably spreads into the vacuum.", "The values leave out spin–orbit coupling, which takes the crystal's gap from 3.99 to 3.88 eV, and can move both band edges.", "Another cut of this face gives 0.9 J/m², as the mean of its two sides.", "Another cut of this face, which the learned potential puts about as low or lower, wasn't calculated to the end or failed a check."]}, "run_times": {"this_property": ["The learned potential PET-OMat, first guess at the structure, which DFT may not use (15 atoms): 11 s on 4 vCPUs (Intel Xeon).", "The learned potential PET-OMat, screening and relaxations of candidate slabs, 3 runs (at most 128 atoms): from 2.1 min (1 face) to 11 min (12 faces) on 16 vCPUs, summing to 16 min.", "r²SCAN relaxation in a fixed cell, 9 runs (cell with vacuum): from 30 s (45 atoms, 9 k-points, 6 steps) to 2.6 min (90 atoms, 6 k-points, 8 steps) on 16 vCPUs (AMD EPYC), summing to 11 min.", "r²SCAN single point, 14 runs (cell with vacuum): from 18 s (45 atoms, 9 k-points) to 2.4 min (150 atoms, 8 k-points) on 16 vCPUs (AMD EPYC), summing to 13 min.", "r²SCAN single point, 6 runs: from 17 s (15 atoms, 64 k-points) to 77 s (30 atoms, 48 k-points) on 4 vCPUs (AMD EPYC), summing to 4.0 min.", "r²SCAN single point with band energies, 4 runs (cell with vacuum): from 94 s (90 atoms, 8 k-points, bands at 18 k-points) to 4.6 min (150 atoms, 8 k-points, bands at 13 k-points) on 16 vCPUs (AMD EPYC), summing to 11 min.", "r²SCAN single point with band energies (15 atoms, 36 k-points, bands at 1 k-point): 8 s on 4 vCPUs (AMD EPYC).", "HSE06 single point with band energies (15 atoms, 36 k-points, bands at 1 k-point): 21 s on 16 vCPUs (AMD EPYC).", "HSE06 single point, 3 runs (cell with vacuum): from 25 min (60 atoms, 6 k-points) to 31 min (60 atoms, 3 k-points) on 16 vCPUs (AMD EPYC), summing to 86 min.", "HSE06 single point (90 atoms, 3 k-points, cell with vacuum): 57 min on 32 vCPUs (AMD EPYC).", "Together these used 67 vCPU-hours.", "These runs were for 5 cuts of its faces together."]}}